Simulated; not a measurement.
{"formula": "Rb2TlNpBr6", "space_group": "P2_1/c", "property": "orbital make-up of the electronic states", "method": {"name": "r²SCAN+U (U = 1 eV on Np), with Löwdin's projections of the states", "program": "dft", "known_error": "We haven't tested it with a U on an f shell, and without a U another choice of orbitals often changes a share by 10 to 60% of itself, and typically moves a centre by 0.1 eV, or by 0.3 for an early metal's d and 0.7 for a metal's p."}, "notes": ["The DFT code projects the states on free atoms' orbitals, made orthogonal by Löwdin's method, and our own script averages over energy, so counts and shares are approximate.", "A shell's centre is the mean energy of the middle 80% of its filled states, over all its element's atoms, and its marks are the means around their 10% and 90% points. Its count includes its share of the bonds, so a formally empty shell has one too.", "Energies are from the valence-band top, and states are counted down to −12 eV, or −17 for Rb 4p, Tl 6s, Tl 6p, Np 6d and Br 4p. A shell may have gaps between its marks, so its centre is a mean and needn't be a level. Weight in a distant band can pull a mark far out, and the centre too.", "The U lowers the filled states of the shell that it acts on and raises the empty ones, so these figures depend on its size.", "In reality the 5f states of Np are much changed by spin–orbit coupling and by correlation, which are left out, so their figures are only a rough guide.", "The shares of the highest filled and the lowest empty state are means over any states that are degenerate with them. Those within 0.3 eV can differ, since a flatter band nearby can outweigh that state.", "The rest of the states lies in shells that aren't named, such as most elements' outer s, or in no orbital, as between the atoms. Most metals' empty p shells aren't projected on, so their neighbours' counts and shares take in part of that weight.", "The d shell of Np is wide enough to take in part of the neighbours' states, so its weight in the filled states can be too high.", "These states are calculated without spin–orbit coupling, which would split Br 4p, Rb 4p and Tl 6p.", "The remaining notes are on the crystal's structure and ground state.", "The ground state's moments on neptunium are the spins alone, without the orbital moments that spin–orbit coupling brings. The real moments on neptunium, and their order, may be quite different, or they may vanish.", "With spin–orbit coupling a gap in r²SCAN+U is usually too narrow, so it needn't be nearer the real one than the gap without.", "r²SCAN+U can choose the wrong magnetic order, or give one to a crystal that really has none."], "caution": "The crystal's structure or ground state is in some doubt; see the notes after the results.", "structure": {"cell": {"a": 7.926, "b": 8.705, "c": 13.756, "beta": 123.15}, "sites": [["Rb", "4e", 0.212, 0.0857, 0.7477], ["Tl", "2a", 0, 0, 0], ["Np", "2d", 0.5, 0, 0.5], ["Br", "4e", 0.1456, 0.1763, 0.4437], ["Br", "4e", 0.2696, 0.7146, 0.4344], ["Br", "4e", 0.3917, 0.0497, 0.264]], "relaxed_in": "r²SCAN+U (U = 1 eV on Np)", "starting_structure": "a calculated one from the Alexandria database"}, "values": {"filled_shells": {"Rb 4p": {"electrons_per_atom": 6.0, "centre_eV": -10.52, "lower_mark_eV": -10.6, "upper_mark_eV": -10.5}, "Tl 6s": {"electrons_per_atom": 1.9, "centre_eV": -4.28, "lower_mark_eV": -5.3, "upper_mark_eV": -1.3}, "Tl 6p": {"electrons_per_atom": 0.8, "centre_eV": null, "lower_mark_eV": null, "upper_mark_eV": -2.1}, "Np 6d": {"electrons_per_atom": 1.7, "centre_eV": null, "lower_mark_eV": null, "upper_mark_eV": -2.4}, "Np 5f": {"electrons_per_atom": 4.2, "centre_eV": -0.37, "lower_mark_eV": -1.9, "upper_mark_eV": -0.1}, "Br 4p": {"electrons_per_atom": 5.5, "centre_eV": -2.38, "lower_mark_eV": -3.2, "upper_mark_eV": -1.7}}, "shares_within_0.3_eV_of_the_valence_band_top_percent": {"Np 5f": 86, "Br 4p": 12, "Tl 6s": 1, "the rest": 1}, "shares_within_0.3_eV_of_the_conduction_band_bottom_percent": {"Np 5f": 95, "Br 4p": 2, "Tl 6p": 1, "the rest": 2}, "shares_of_the_highest_filled_state_percent": {"Np 5f": 76, "Br 4p": 20, "Tl 6s": 3, "the rest": 1}, "shares_of_the_lowest_empty_state_percent": {"Np 5f": 97, "Tl 6p": 2, "the rest": 1}, "other_spins_edge_below_the_valence_band_top_eV": 1.1, "other_spins_edge_above_the_conduction_band_bottom_eV": 0.65, "top_and_bottom_have_opposite_spins": false}, "ground_state": {"method": "r²SCAN+U", "program": "dft", "energy_above_hull_meV_per_atom": 22, "magnetic_order": "ferromagnetic", "kind_of_order_is_decided_in_this_method": false}, "notes_on_the_results": {"notes": ["Part of Tl 6p lies far down, among the s bands, which pull its lower mark down to −14.5 eV, and can pull its centre too, which comes out at −4.71 eV, so neither is given as a value.", "Part of Np 6d lies far down, among the s bands, which pull its lower mark down to −14.6 eV, and can pull its centre too, which comes out at −4.42 eV, so neither is given as a value.", "The highest energy at which Rb 4p holds most of the states is −10.44 eV, and the next band begins 5.10 eV above that.", "The remaining notes are on the crystal's structure and ground state.", "The magnetic order is undecided, since the lowest states are too close to rank with confidence. The spins lie 7.9 Å or more apart and hardly couple, so they would be paramagnetic at all but the lowest temperatures.", "The electrons with a U may settle in several states, and this is the lowest that a search found in this cell."]}, "run_times": {"this_property": ["r²SCAN+U single point with density of states (20 atoms, 36 k-points, 245-point k-mesh for the density of states, spin-polarised): 3.9 min on 16 vCPUs (Intel Xeon)."]}}